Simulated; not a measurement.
{"formula": "NiRhPd4", "space_group": "C2/m", "property": "magnetocrystalline anisotropy and orbital moments", "method": {"name": "r²SCAN with spin–orbit coupling, in the projected form, by second variation, summed by tetrahedra, without the spins' canting", "program": "dft", "known_error": "On 20 ferromagnetic metals in our tests, given their measured structures and orders, it had the measured easy direction for 16 and the anisotropy constant within a factor of two for 10, but another order can reverse its sign. r²SCAN has no unique form for spins that can tilt. On 60 random magnets with small cells, in the DFT code but with smearing, older PAW data and coarser k-meshes, the spin–orbit part in its multicollinear form, which we trust less, differed from the projected form's by a median of 21%, and had the other sign for 6."}, "notes": ["Spin–orbit coupling is added to the collinear state by second variation. In r²SCAN the spin moments within atomic spheres are Ni 1.23, Rh 1.01, Pd1 0.34, Pd2 0.38 μB. The magnetic atoms are taken to be those of Ni and Rh.", "The anisotropy field is 2K/M, the magnetic hardness is √(K/μ₀M²), and the bound on the energy product is for a coercivity as large as that field.", "The anisotropy is for 0 K, and includes the dipolar energy. We haven't tested the orbital moments against measurements.", "An element's sites are numbered as they come in the structure.", "The remaining notes are on the crystal's structure and ground state.", "r²SCAN can give a metal moments that are too large, or that the real one lacks, and can choose the wrong order."], "caution": "The crystal's structure or ground state is in some doubt; see the notes after the results.", "structure": {"cell": {"a": 14.15, "b": 2.728, "c": 4.714, "beta": 109.96}, "sites": [["Ni", "2a", 0, 0, 0], ["Rh", "2d", 0, 0.5, 0.5], ["Pd", "4i", 0.1642, 0, 0.8273], ["Pd", "4i", 0.3396, 0, 0.6803]], "relaxed_in": "r²SCAN", "starting_structure": "a calculated one from the Alexandria database"}, "values": {"anisotropy_constant_MJ_per_m3": 1.99, "anisotropy_energy_meV_per_magnetic_atom": 0.53, "easy_axis": "[0.44 0 1]", "hard_axis": "b", "direction_is_clear_of_the_k_point_error": true, "anisotropy_field_T": 10, "magnetic_hardness_parameter": 3.3, "bound_on_the_energy_product_kJ_per_m3": 46, "spin_magnetisation_T": 0.48, "orbital_moments_μB": {"spins along [0.44 0 1]": {"Ni": 0.074, "Rh": 0.094, "Pd1": 0.041, "Pd2": 0.036}, "spins along [−0.18 0 1]": {"Ni": 0.076, "Rh": 0.082, "Pd1": 0.033, "Pd2": 0.042}}}, "ground_state": {"method": "r²SCAN", "program": "dft", "energy_above_hull_meV_per_atom": 50, "magnetic_order": "ferromagnetic"}, "notes_on_the_results": {"notes": ["The easiest direction is [0.44 0 1]. Spins along [−0.18 0 1] cost 0.53 meV per magnetic atom more, and along b, the hardest, 0.91. The barrier between the first two is K = 1.99 MJ/m³, to within about 0.09 from the k-points and how they are summed.", "In meV per magnetic atom, the energy along [−0.18 0 1] less that along [0.44 0 1] is made of +0.52 from spin–orbit coupling in second variation with smearing, +0.02 from removing the smearing and +0.00 from the dipolar fields between the atoms (without a sample's shape). Half the change in each element's spin–orbit energy is Ni +0.05, Rh +0.27, Pd +0.21. That splits what two elements cause together equally between them, and would add up to the first part if second order were exact.", "Orbital moments are means over a site's atoms, projected on orthogonalised (Löwdin) atomic orbitals, in second variation, and positive where parallel to the atom's spin.", "The dipolar part is summed over the spin density of the run without spin–orbit coupling. It leaves out each atom's field on itself, taking an atom to be all the points that lie nearest to it.", "In its projected form, r²SCAN sees the spin density only along the direction that is being tested, so a tilt of the spins away from that direction has no exchange field. Symmetry lets the spins cant when they lie along some of these directions. The projected form leaves out the energy of that canting, which can exceed the whole anisotropy, and reverse its sign.", "The finest k-mesh has 4,800 points. The directions' energies are summed on it by tetrahedra, which have no smearing but converge more slowly with the k-mesh. The density, the spin and orbital moments and the elements' shares have a Gaussian smearing of 0.1 eV. The PAW data and the cutoff, of 528 eV, are the defaults of the DFT code.", "The remaining notes are on the crystal's structure and ground state.", "The ground state leaves out spin–orbit coupling, which is strong on Rh, and can change or remove the moments, and with them the order and any gap."]}, "run_times": {"this_property": ["r²SCAN single point (6 atoms, 600 k-points, spin-polarised): 90 s on 4 vCPUs (Intel Xeon).", "NumPy and SciPy, dipolar sum over the spin density: 5 s on 4 vCPUs (Intel Xeon).", "r²SCAN single point with force-theorem magnetic anisotropy, continued from the converged state (6 atoms, 600 k-points, 4,800-point k-mesh for the non-self-consistent bands, spin-polarised): 12 min on 4 vCPUs (Intel Xeon).", "Together these used 55 vCPU-minutes."]}}